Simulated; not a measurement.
{"formula": "AuSc4N3", "space_group": "P6_3/mmc", "property": "Mössbauer parameters", "of": {"nucleus": "197Au"}, "method": {"name": "r²SCAN", "program": "dft", "known_error": "Those of linear gold(I) were 11 to 38% too small, and those of square-planar gold(III) up to 1.9 mm/s off, most of all where the measured one is near zero. These runs use the DFT code's usual PAW data, as the ground state did."}, "notes": ["The hyperfine field rests on the calculated magnetic order, leaves out its orbital and dipolar parts, which can be as large, and isn't given as a value. It has hardly been tested at this nucleus, and may be several times off.", "Spin–orbit coupling is left out, which can move the gradients at and beside Au. In our tests it moved some heavy elements' by next to nothing, and Bi's in Bi₂Se₃ by over half.", "The gradients are those of the magnetic state, whose order, uneven filling of the orbitals or slight distortion can give a site a gradient or an asymmetry that the structure's symmetry forbids.", "The line was fitted to shifts from −1.47 to +2.45 mm/s, so one outside that range may be further off."], "caution": "The crystal's structure or ground state is in some doubt; see the notes after the results.", "structure": {"cell": {"a": 3.206, "c": 24.328}, "sites": [["Au", "2c", "1/3", "2/3", 0.25], ["Sc", "4e", 0, 0, 0.1564], ["Sc", "4f", "1/3", "2/3", 0.0518], ["N", "2a", 0, 0, 0], ["N", "4f", "1/3", "2/3", 0.6085]], "relaxed_in": "r²SCAN", "starting_structure": "a calculated one from the Open Quantum Materials Database"}, "values": {"sites": {"Au": {"isomer_shift_mm_per_s": null, "quadrupole_splitting_mm_per_s": -2.32, "Vzz_1e21_V_per_m2": -21.9, "asymmetry": 0, "Vzz_axis": "along c", "contact_hyperfine_field_T": null}}}, "ground_state": {"method": "r²SCAN", "program": "dft", "energy_above_hull_meV_per_atom": 83, "magnetic_order": "ferromagnetic", "kind_of_order_is_decided_in_this_method": false}, "notes_on_the_results": {"notes": ["The parameters are for atoms at rest. Velocities are for the γ ray of 77.3 keV. The splitting has the sign of eQVzz, for the ground level's tabulated quadrupole moment Q of +547 mb (Stone, IAEA, INDC(NDS)-0833, 2021).", "At Au the isomer shift comes out as +5.64 mm/s.", "At Au the calculation gives a contact hyperfine field of −37.6 T, counted as positive along the crystal's net spin moment.", "By Löwdin's projections in the DFT code, Au's d orbitals hold 9.65 electrons, and dxy + dx²−y² − (dxz + dyz)/2 − dz² is +0.07, with z along the axis of Vzz. These counts move charge from anions to cations, so they compare only between sites with like neighbours, and to about 0.03 electron. A positive imbalance makes Vzz more positive, but uneven p orbitals, which aren't counted, often outweigh it.", "The isomer shift is against a source in Pt, from the density at the nucleus by a straight line that is fitted to the measured shifts of 12 sites. It misses those by nearly a fifth of their range, so the shift isn't given as a value.", "The remaining notes are on the crystal's structure and ground state.", "The magnetic order is undecided, since a rougher run with opposed spins, which are slight within the atomic spheres, ended near or below parallel spins and wasn't followed up. DFT often gives a metal weak moments that the real one lacks, so this one's may not be real."]}, "run_times": {"this_property": ["r²SCAN single point with electric field gradients (16 atoms, 1,200 k-points, spin-polarised): 2.2 min on 4 vCPUs (Intel Xeon).", "r²SCAN single point with electric field gradients on a coarser k-mesh as a check (16 atoms, 450 k-points, spin-polarised): 2.7 min on 4 vCPUs (Intel Xeon).", "r²SCAN single point (16 atoms, 450 k-points, spin-polarised): 19 s on 16 vCPUs (AMD EPYC).", "Together these used 25 vCPU-minutes."]}}